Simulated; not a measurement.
{"formula": "Ba5Ge2N6", "space_group": "C2/c", "property": "electric field gradients and quadrupole couplings", "method": {"name": "r²SCAN", "program": "dft", "known_error": "In our tests on 74 crystals, 83 quadrupole couplings of various elements lay typically 10% from the measured ones, and within 25% four times in five, though small ones can be far off."}, "notes": ["The gradients are for atoms at rest. Vzz is the tensor's principal value of largest size. A coupling is the size of eQVzz/h, for the isotope's tabulated quadrupole moment Q (Stone, IAEA, INDC(NDS)-0833, 2021). A site's number counts its element's sites in the structure's order.", "The remaining notes are on the crystal's structure and ground state.", "The gap in r²SCAN is typically 20 to 30% too narrow, by our tests."], "caution": "Some of these results are doubtful; see the notes after them.", "values": {"sites": {"Ba1": {"Vzz_1e21_V_per_m2": -15.3, "asymmetry": 0.84, "isotope": "137Ba", "quadrupole_coupling_size_MHz": 87.0, "highest_NQR_line_MHz": 48.4}, "Ba2": {"Vzz_1e21_V_per_m2": 12.3, "asymmetry": 0.35, "isotope": "137Ba", "quadrupole_coupling_size_MHz": 70.1, "highest_NQR_line_MHz": 35.8}, "Ba3": {"Vzz_1e21_V_per_m2": 20.9, "asymmetry": 0.92, "isotope": "137Ba", "quadrupole_coupling_size_MHz": 119, "highest_NQR_line_MHz": 67.4}, "Ge": {"Vzz_1e21_V_per_m2": 7.97, "asymmetry": 0.67, "isotope": "73Ge", "quadrupole_coupling_size_MHz": 37.8, "highest_NQR_line_MHz": 6.06}, "N1": {"Vzz_1e21_V_per_m2": 3.35, "asymmetry": 0.52, "Vzz_axis": "towards a neighbouring Ge", "isotope": "14N", "quadrupole_coupling_size_MHz": 1.65, "highest_NQR_line_MHz": 1.46}, "N2": {"Vzz_1e21_V_per_m2": 3.35, "asymmetry": 0.58, "Vzz_axis": "towards a neighbouring Ge", "isotope": "14N", "quadrupole_coupling_size_MHz": 1.66, "highest_NQR_line_MHz": 1.48}, "N3": {"Vzz_1e21_V_per_m2": -3.95, "asymmetry": 0.73, "Vzz_axis": "at 85° to its shortest bond (to Ge)", "isotope": "14N", "quadrupole_coupling_size_MHz": 1.95, "highest_NQR_line_MHz": 1.82}}}, "structure": {"cell": {"a": 10.649, "b": 7.02, "c": 14.287, "beta": 99.68}, "sites": [["Ba", "4e", 0, 0.1121, 0.25], ["Ba", "8f", 0.0532, 0.231, 0.993], ["Ba", "8f", 0.1561, 0.4275, 0.7117], ["Ge", "8f", 0.2248, 0.3672, 0.4248], ["N", "8f", 0.063, 0.4536, 0.3753], ["N", "8f", 0.1494, 0.0616, 0.6469], ["N", "8f", 0.214, 0.0881, 0.4426]], "relaxed_in": "r²SCAN", "starting_structure": "a calculated one from the Materials Project"}, "ground_state": {"method": "r²SCAN", "program": "dft", "energy_above_hull_meV_per_atom": 7, "magnetic_order": "none"}, "notes_on_the_results": {"notes": ["By Löwdin's projections, N1's p orbital along the axis of Vzz holds 1.31 electrons, and the two across it 1.48 each on average; N2's p orbital along the axis of Vzz holds 1.31 electrons, and the two across it 1.47 each on average; N3's p orbital along the axis of Vzz holds 1.55 electrons, and the two across it 1.37 each on average. These counts move charge from anions to cations, so they compare only between sites with like neighbours, and to about 0.03 electron. In our tests an imbalance of under 0.2 electron followed the gradient poorly.", "Where the asymmetry is near 1, Vzz's sign and axis say little."]}, "run_times": {"this_property": ["r²SCAN single point with electric field gradients (26 atoms, 96 k-points): 14 s on 16 vCPUs (AMD EPYC).", "r²SCAN single point (26 atoms, 96 k-points): 25 s on 16 vCPUs (AMD EPYC).", "Together these used 10 vCPU-minutes."]}}